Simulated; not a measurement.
{"formula": "CsBa2I5", "space_group": "Immm", "property": "electric field gradients and quadrupole couplings", "method": {"name": "r²SCAN+rVV10", "program": "dft", "known_error": "In our tests on 74 crystals, 83 quadrupole couplings of various elements lay typically 10% from the measured ones, and within 25% four times in five, though small ones can be far off."}, "notes": ["The gradients are for atoms at rest. Vzz is the tensor's principal value of largest size. A coupling is the size of eQVzz/h, for the isotope's tabulated quadrupole moment Q (Stone, IAEA, INDC(NDS)-0833, 2021). A site's number counts its element's sites in the structure's order.", "Spin–orbit coupling is left out, which can move the gradients at and beside I. In our tests it moved some heavy elements' by next to nothing, and Bi's in Bi₂Se₃ by over half.", "The remaining notes are on the crystal's structure and ground state.", "The gap of a halide in r²SCAN+rVV10 is typically 25 to 35% too narrow, by our tests.", "With spin–orbit coupling a gap in r²SCAN+rVV10 is usually too narrow, so it needn't be nearer the real one than the gap without."], "values": {"sites": {"Cs": {"Vzz_1e21_V_per_m2": -2.88, "asymmetry": 0.43, "isotope": "133Cs", "quadrupole_coupling_size_MHz": 0.239, "highest_NQR_line_MHz": 0.05}, "Ba": {"Vzz_1e21_V_per_m2": -4.51, "asymmetry": 0.74, "isotope": "137Ba", "quadrupole_coupling_size_MHz": 25.7, "highest_NQR_line_MHz": 14.0}, "I1": {"Vzz_1e21_V_per_m2": -13.1, "asymmetry": 0.71, "Vzz_axis": "along a", "isotope": "127I", "quadrupole_coupling_size_MHz": 218, "highest_NQR_line_MHz": 60.6}, "I2": {"Vzz_1e21_V_per_m2": -5.81, "asymmetry": 0.32, "Vzz_axis": "towards a neighbouring Ba", "isotope": "127I", "quadrupole_coupling_size_MHz": 96.6, "highest_NQR_line_MHz": 28.4}}}, "structure": {"cell": {"a": 5.069, "b": 8.605, "c": 17.673}, "sites": [["Cs", "2a", 0, 0, 0], ["Ba", "4j", 0.5, 0, 0.3113], ["I", "2d", 0.5, 0, 0.5], ["I", "8l", 0, 0.2668, 0.3516]], "relaxed_in": "r²SCAN+rVV10", "starting_structure": "a calculated one from the Alexandria database"}, "ground_state": {"method": "r²SCAN+rVV10", "program": "dft", "energy_above_hull_meV_per_atom": 57, "magnetic_order": "none"}, "notes_on_the_results": {"notes": ["By Löwdin's projections, I1's p orbital along the axis of Vzz holds 1.89 electrons, and the two across it 1.77 each on average; I2's p orbital along the axis of Vzz holds 1.81 electrons, and the two across it 1.79 each on average. These counts move charge from anions to cations, so they compare only between sites with like neighbours, and to about 0.03 electron. In our tests an imbalance of under 0.2 electron followed the gradient poorly.", "The remaining notes are on the crystal's structure and ground state.", "The crystal lies 57 meV per atom above another structure of this formula, one built by analogy with a form of CsSr₂I₅, in space group P2_1/c."]}, "run_times": {"this_property": ["r²SCAN+rVV10 single point with electric field gradients (8 atoms, 120 k-points): 45 s on 4 vCPUs (Intel Xeon).", "r²SCAN+rVV10 single point (8 atoms, 120 k-points): 52 s on 4 vCPUs (Intel Xeon).", "Together these used 6.5 vCPU-minutes."]}}